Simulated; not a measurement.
{"formula": "V2O3(SeO4)2", "space_group": "C2/c", "property": "effective masses", "method": {"name": "r²SCAN without spin–orbit coupling or phonons, as the bare bands' conductivity masses, averaged over each edge's carriers at 300 K", "program": "The DFT code and BoltzTraP2 26.3.1", "known_error": "We have no test on bands as narrow as its holes', whose masses depend strongly on the functional, and whose real carriers often hop as small polarons, while in our tests the electrons' masses of 12 semiconductors were 8% off HSE06's."}, "notes": ["A carrier's mass is the harmonic mean over directions.", "The distance to the next band is the least at one k-point, among the states within 0.1 eV of the edge.", "Coordinates of k are in the reciprocal axes of the conventional cell.", "The remaining notes are on the crystal's structure and ground state.", "In our tests on thirteen oxides of pentavalent V, the gap in r²SCAN was from 13% narrower than the measured one to 30% wider, and more often wider."], "caution": "Some of these results are doubtful; see the notes after them.", "structure": {"cell": {"a": 15.398, "b": 5.567, "c": 9.815, "beta": 111.54}, "sites": [["V", "8f", 0.1214, 0.0863, 0.2933], ["Se", "8f", 0.1467, 0.3647, 0.5995], ["O", "4e", 0, 0.1123, 0.25], ["O", "8f", 0.0909, 0.4059, 0.1254], ["O", "8f", 0.0956, 0.1095, 0.6181], ["O", "8f", 0.1474, 0.3634, 0.4306], ["O", "8f", 0.1514, 0.1157, 0.9113], ["O", "8f", 0.2445, 0.151, 0.2805]], "relaxed_in": "r²SCAN", "starting_structure": "a calculated one from the Materials Project"}, "values": {"electron_mass_mₑ": 2.6, "electron_masses_by_direction_mₑ": {"at 6° from a": 1.2, "along b": 5.5, "at 6° from the normal to the ab plane": 8.0}, "electron_density_of_states_mass_mₑ": 3.1, "effective_density_of_conduction_states_at_300_K_per_cm3": 1.4e+20, "conduction_bottom_at": "zone-boundary point k = (1, 0, 0)", "distance_to_the_next_conduction_band_eV": 0.0, "hole_mass_mₑ": 4.6, "hole_masses_by_direction_mₑ": {"along b": 3.0, "at 4° from a": 3.6, "at 4° from the normal to the ab plane": 29}, "hole_density_of_states_mass_mₑ": 7.7, "effective_density_of_valence_states_at_300_K_per_cm3": 5.3e+20, "valence_top_at": "near k = (0.78, 0, −0.56)", "distance_to_the_next_valence_band_eV": 0.0}, "ground_state": {"method": "r²SCAN", "program": "dft", "energy_above_hull_meV_per_atom": 28, "magnetic_order": "none"}, "notes_on_the_results": {"notes": ["HSE06 puts the valence top at zone-boundary point k = (1, 0, 0), so the holes' masses may differ from these."]}, "run_times": {"this_property": ["r²SCAN single point with band energies, 5 runs (30 atoms, 30 k-points): from 13 s (bands at 46 k-points) to 52 s (bands at 320 k-points) on 16 vCPUs (AMD EPYC), summing to 3.0 min.", "r²SCAN single point with band energies (30 atoms, 30 k-points, bands at 1 k-point): 14 s on 4 vCPUs (AMD EPYC).", "BoltzTraP2, band interpolation and Boltzmann transport (30 atoms, 14 bands, 529 irreducible k-points): 6 s on 4 vCPUs (AMD EPYC).", "Together these used 49 vCPU-minutes."]}}